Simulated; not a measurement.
{"material": "AlN with Hf on 6.25% of the cation sites and compensating vacancies on 2.08% of the cation sites, stress-free", "series": ["Wurtzites with 3 Hf on cation sites and 1 cation vacancy, in a cell of 48 formula units, stress-free: the host changes", "AlN with 3 X on cation sites and 1 cation vacancy, in a cell of 48 formula units, stress-free: the element X changes", "AlN with 3n Hf on cation sites and n cation vacancies, in a cell of 48 formula units, stress-free: the number n changes"], "method": "Plane-wave PAW DFT in our DFT code, with static nuclei, in a neutral periodic cell of 48 formula units, Al44Hf3N48. Structures were searched with the learned potential PET-MAD, which also proposed the steps, and relaxed on r²SCAN+rVV10's forces at the k-point (¼, ¼, ¼). Values in r²SCAN, PBEsol and LDA are each relaxed again in that functional, on its own lattice, and HSE06's are single points on the r²SCAN+rVV10 structures. Energies, gaps and charges are taken on four k-points that include Γ, after a search for lower electronic states, which also tries spin in the main method, and in the others if the gap is narrow. A gap is between the last filled and the first empty level there, a defect's included. The smooth cutoff is centred at 570 eV, or 510 eV in HSE06. The cell's size and c/a are free, and it keeps its hexagonal or cubic shape. The cations are in one fixed quasi-random arrangement. Coordinations are Hoppe's effective ones, with their weighted bond lengths. PET-MAD tried each compensating vacancy or guest anion on each site in turn, separately in each stress-free phase. The layered structure is the wurtzite's own cell, relaxed with each column's mean buckling held at zero, so it needn't be a minimum. Rock salt and zinc blende have a quasi-random arrangement of their own. Two cells' levels are lined up by the mean electrostatic potential at their N atoms. There is no vibrational, surface or interface energy.", "known_errors": ["The checks against measurements give mean differences, for r²SCAN+rVV10 unless another method is named. Our marks were set beforehand. A value's is in brackets, and changes between compositions or stresses have to be within 50% of their size, with 80% going the right way.", "The lattice constant a, against AlScN and GaScN films: 0.8% off on 13 values (mark 1%); the changes are 31% off; 9 of 9 go the right way. This met our marks.", "The ratio c/a, against AlScN, AlBN, GaScN and ZnMgO films: 0.9% off on 20 values (mark 1.5%); the changes are 33% off; 12 of 12 go the right way. This met our marks.", "The HSE06 gap, against AlScN, AlBN, AlYN and ZnMgO films: 12% off on 13 values (mark 10%); the changes are 39% off; 7 of 8 go the right way. This missed our marks.", "The dopant's share past which rock salt is lower than wurtzite, against where it first appears in films: 33% off on 4 values (mark 25%). This missed our marks. It's 49% against 35 to 40% in AlScN, 37% against 58% in ZnMgO, and 19% against 30% in AlCrN.", "Other dopants weren't checked, nor the effects of vacancies or strain.", "VASP's r²SCAN+rVV10 differs by 1% on 7 energies (of 339 meV per formula unit on average).", "In undoped crystals, on 33 energies (of 350 meV per formula unit on average), the differences from the RPA are 3% for r²SCAN+rVV10, 5% for r²SCAN, 9% for PBEsol, 6% for LDA and 4% for HSE06.", "A doped cell's stress-free phases are searched twice, the second time harder. So a lower form may remain.", "Another quasi-random arrangement of the dopants changed 36 energies between phases by 5% on average, and 27 meV per formula unit at most."], "energy_over_the_wurtzite_phase_meV_per_formula_unit": {"layered hexagonal (held flat)": {"r²SCAN+rVV10": 176.4, "r²SCAN": 186.4, "PBEsol": 142.8, "LDA": 139.3, "HSE06": 174.6, "methods_agree_on_the_sign": "yes"}, "rock salt": {"r²SCAN+rVV10": 239.8, "r²SCAN": 282.4, "PBEsol": 151.2, "LDA": 136.5, "HSE06": 233.6, "methods_agree_on_the_sign": "yes"}, "zinc blende": {"r²SCAN+rVV10": 62.9, "r²SCAN": 63.1, "PBEsol": 58.3, "LDA": 59.4, "HSE06": 68.0, "methods_agree_on_the_sign": "yes"}}, "lowest_of_these": {"r²SCAN+rVV10": "wurtzite", "r²SCAN": "wurtzite", "PBEsol": "wurtzite", "LDA": "wurtzite", "HSE06": "wurtzite"}, "changes": {"from": "AlN, stress-free", "the layered hexagonal (held flat) phase's energy over the wurtzite phase's, in meV per formula unit": {"r²SCAN+rVV10": -41.0, "r²SCAN": -41.0, "PBEsol": -41.9, "LDA": -41.9, "HSE06": -41.3, "methods_agree_on_the_sign": "yes"}, "the rock salt phase's energy over the wurtzite phase's, in meV per formula unit": {"r²SCAN+rVV10": -61.1, "r²SCAN": -59.8, "PBEsol": -57.5, "LDA": -57.5, "HSE06": -56.8, "methods_agree_on_the_sign": "yes"}, "the zinc blende phase's energy over the wurtzite phase's, in meV per formula unit": {"r²SCAN+rVV10": 15.0, "r²SCAN": 14.8, "PBEsol": 13.8, "LDA": 14.3, "HSE06": 15.7, "methods_agree_on_the_sign": "yes"}, "the wurtzite phase's gap, in eV": {"r²SCAN+rVV10": -1.71, "r²SCAN": -1.72, "PBEsol": -1.57, "LDA": -1.73, "HSE06": -1.72, "methods_agree_on_the_sign": "yes"}, "the wurtzite phase's last filled and first empty levels, in eV": {"HSE06": [1.49, -0.23]}}, "phases": {"wurtzite": {"search": "PET-MAD relaxed 91 starts, of which 91 kept this phase, and r²SCAN+rVV10 refined 14.", "r²SCAN+rVV10": {"a_A": 3.138, "c_A": 4.995, "c_over_a": 1.591, "mean_u": 0.3855, "least_and_most_buckling_of_a_column_A": [0.1, 0.64], "volume_per_cation_site_A3": 21.3, "by_element": {"Al": {"coordination": 4.0, "bond_A": 1.892, "bader_charge_e": 2.5}, "Hf": {"coordination": 4.2, "bond_A": 2.047, "bader_charge_e": 2.34}, "N": {"coordination": 3.9, "bond_A": 1.898, "bader_charge_e": -2.44}}}, "r²SCAN": {"a_A": 3.142, "c_A": 5.003}, "PBEsol": {"a_A": 3.147, "c_A": 5.002}, "LDA": {"a_A": 3.123, "c_A": 4.962}, "gap_eV": {"r²SCAN+rVV10": 3.18, "r²SCAN": 3.18, "PBEsol": 2.54, "LDA": 2.69, "HSE06": 3.91}, "lowest_sites_found": [{"what": "cation vacancy", "bonded_sites": ["N", "N", "N", "N"], "nearest_dopant_A": 3.1}]}, "layered hexagonal (held flat)": {"r²SCAN+rVV10": {"a_A": 3.316, "c_A": 4.205, "c_over_a": 1.268, "mean_u": 0.5, "least_and_most_buckling_of_a_column_A": [0.0, 0.0], "volume_per_cation_site_A3": 20.01, "by_element": {"Al": {"coordination": 4.5, "bond_A": 1.944, "bader_charge_e": 2.52}, "Hf": {"coordination": 4.9, "bond_A": 2.065, "bader_charge_e": 2.35}, "N": {"coordination": 4.4, "bond_A": 1.951, "bader_charge_e": -2.46}}}, "r²SCAN": {"a_A": 3.319, "c_A": 4.213}, "PBEsol": {"a_A": 3.327, "c_A": 4.205}, "LDA": {"a_A": 3.303, "c_A": 4.164}, "gap_eV": {"r²SCAN+rVV10": 3.34, "r²SCAN": 3.38, "PBEsol": 2.75, "LDA": 2.76, "HSE06": 4.2}, "last_filled_and_first_empty_levels'_shifts_from_the_wurtzite_phase_eV": {"HSE06": [-0.03, 0.26]}}, "rock salt": {"search": "PET-MAD relaxed 91 starts, of which 91 kept this phase, and r²SCAN+rVV10 refined 7.", "r²SCAN+rVV10": {"a_A": 4.082, "volume_per_cation_site_A3": 17.0, "by_element": {"Hf": {"coordination": 5.8, "bond_A": 2.118, "bader_charge_e": 2.41}, "Al": {"coordination": 5.9, "bond_A": 2.027, "bader_charge_e": 2.54}, "N": {"coordination": 5.8, "bond_A": 2.032, "bader_charge_e": -2.48}}}, "r²SCAN": {"a_A": 4.087}, "PBEsol": {"a_A": 4.09}, "LDA": {"a_A": 4.057}, "gap_eV": {"r²SCAN+rVV10": 2.92, "r²SCAN": 2.94, "PBEsol": 2.4, "LDA": 2.36, "HSE06": 3.69}, "last_filled_and_first_empty_levels'_shifts_from_the_wurtzite_phase_eV": {"HSE06": [-0.52, -0.75]}, "lowest_sites_found": [{"what": "cation vacancy", "bonded_sites": ["N", "N", "N", "N", "N", "N"], "nearest_dopant_A": 2.9}]}, "zinc blende": {"search": "PET-MAD relaxed 91 starts, of which 90 kept this phase, and r²SCAN+rVV10 refined 8.", "r²SCAN+rVV10": {"a_A": 4.404, "volume_per_cation_site_A3": 21.36, "by_element": {"Al": {"coordination": 4.0, "bond_A": 1.894, "bader_charge_e": 2.49}, "Hf": {"coordination": 3.9, "bond_A": 2.025, "bader_charge_e": 2.3}, "N": {"coordination": 3.9, "bond_A": 1.9, "bader_charge_e": -2.43}}}, "r²SCAN": {"a_A": 4.41}, "PBEsol": {"a_A": 4.414}, "LDA": {"a_A": 4.38}, "gap_eV": {"r²SCAN+rVV10": 2.22, "r²SCAN": 2.25, "PBEsol": 1.7, "LDA": 1.7, "HSE06": 2.9}, "last_filled_and_first_empty_levels'_shifts_from_the_wurtzite_phase_eV": {"HSE06": [-0.19, -1.2]}, "lowest_sites_found": [{"what": "cation vacancy", "bonded_sites": ["N", "N", "N", "N"], "nearest_dopant_A": 3.1}]}}, "r²SCAN+rVV10_structure_of_the_wurtzite_phase": {"cell_A": [[9.415, 0.0, 0.0], [0.0, 10.872, 0.0], [0.0, 0.0, 9.989]], "fractional_positions": {"Al": "0.9995 0.0011 0.9999; 0.1658 0.2518 0.0011; 0.0023 0.1668 0.2513; 0.1650 0.4182 0.2501; 0.9954 0.9995 0.5034; 0.1640 0.2550 0.5019; 0.0020 0.1672 0.7511; 0.1624 0.4201 0.7510; 0.9996 0.5010 0.9993; 0.1651 0.7481 0.9989; 0.0038 0.6667 0.2515; 0.1624 0.9142 0.2451; 0.9981 0.5000 0.5011; 0.1613 0.7449 0.5040; 0.9933 0.6681 0.7485; 0.1610 0.9142 0.7548; 0.3328 0.9996 0.0013; 0.5015 0.2476 0.0047; 0.3306 0.1699 0.2470; 0.4977 0.4119 0.2541; 0.5037 0.2508 0.4982; 0.3303 0.1671 0.7564; 0.3318 0.5022 0.0041; 0.4974 0.7501 0.9936; 0.3279 0.6690 0.2515; 0.5005 0.9205 0.2457; 0.3284 0.5040 0.4951; 0.5035 0.7452 0.5076; 0.3291 0.6742 0.7480; 0.5036 0.9129 0.7534; 0.6685 0.9998 0.9992; 0.8351 0.2488 0.0001; 0.6689 0.1655 0.2505; 0.8382 0.4097 0.2515; 0.6726 0.9991 0.5015; 0.8349 0.2496 0.5023; 0.6706 0.1630 0.7505; 0.8375 0.4157 0.7499; 0.6711 0.4965 0.0014; 0.8359 0.7517 0.9926; 0.8380 0.9218 0.2510; 0.6729 0.5011 0.4996; 0.8328 0.7499 0.5079; 0.8341 0.9138 0.7487", "Hf": "0.3339 0.9967 0.4993; 0.5009 0.4212 0.7439; 0.6674 0.6677 0.2264", "N": "0.0022 0.0036 0.1902; 0.1659 0.2527 0.1913; 0.0022 0.1662 0.4425; 0.1643 0.4181 0.4397; 0.0022 0.0038 0.6927; 0.1685 0.2530 0.6930; 0.0020 0.1673 0.9416; 0.1678 0.4177 0.9422; 0.9989 0.5003 0.1903; 0.1657 0.7491 0.1891; 0.9982 0.6636 0.4402; 0.1548 0.9098 0.4370; 0.9999 0.4996 0.6911; 0.1616 0.7514 0.6928; 0.0004 0.6653 0.9403; 0.1661 0.9162 0.9452; 0.3304 0.0024 0.1967; 0.4999 0.2468 0.1944; 0.3323 0.1765 0.4383; 0.4986 0.4181 0.4465; 0.3295 0.0023 0.7030; 0.4991 0.2376 0.6886; 0.3333 0.1678 0.9462; 0.5000 0.4158 0.9507; 0.3342 0.5006 0.1946; 0.4818 0.7594 0.1876; 0.3313 0.6689 0.4394; 0.5133 0.9122 0.4349; 0.3188 0.5090 0.6842; 0.4781 0.7614 0.6861; 0.3315 0.6654 0.9401; 0.5003 0.9186 0.9439; 0.6685 0.0002 0.1898; 0.8360 0.2458 0.1910; 0.6681 0.1662 0.4414; 0.8366 0.4134 0.4396; 0.6672 0.9996 0.6913; 0.8363 0.2471 0.6926; 0.6671 0.1672 0.9419; 0.8357 0.4144 0.9414; 0.6680 0.4804 0.1937; 0.8516 0.7606 0.1885; 0.6681 0.6657 0.4396; 0.8341 0.9179 0.4398; 0.6790 0.4865 0.6819; 0.8480 0.7594 0.6879; 0.6669 0.6650 0.9938; 0.8341 0.9192 0.9404"}}, "run_times": ["one phase's search with PET-MAD, and its r²SCAN+rVV10 relaxations in our DFT code (95 atoms): 683 s on 4 vCPUs (AMD EPYC).", "one phase's search with PET-MAD, and its r²SCAN+rVV10 relaxations in our DFT code, 5 runs (95 atoms): 164 to 652 s each on 8 vCPUs (AMD EPYC).", "one route's r²SCAN+rVV10 relaxations and elastic bands in our DFT code, with starts and steps from PET-MAD (95 atoms): 1,540 s on 8 vCPUs (AMD EPYC).", "r²SCAN+rVV10 single points in our DFT code, with a search for lower electronic states and Bader charges (95 atoms): 499 s on 8 vCPUs (AMD EPYC).", "the phases, bands and saddle relaxed again in r²SCAN, in our DFT code, with steps from PET-MAD (95 atoms): 736 s on 8 vCPUs (Intel Xeon).", "r²SCAN single points in our DFT code, with a search for lower electronic states (95 atoms): 591 s on 8 vCPUs (Intel Xeon).", "the phases, bands and saddle relaxed again in PBEsol, in our DFT code, with steps from PET-MAD (95 atoms): 650 s on 8 vCPUs (Intel Xeon).", "PBEsol single points in our DFT code, with a search for lower electronic states (95 atoms): 153 s on 8 vCPUs (Intel Xeon).", "the phases, bands and saddle relaxed again in LDA, in our DFT code, with steps from PET-MAD (95 atoms): 322 s on 8 vCPUs (AMD EPYC).", "LDA single points in our DFT code, with a search for lower electronic states (95 atoms): 52 s on 8 vCPUs (AMD EPYC).", "HSE06 single points in our DFT code, with a search for lower electronic states (95 atoms): 815 s on 16 vCPUs (Intel Xeon)."]}